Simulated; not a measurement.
{"formula": "TiCo2Ni6", "space_group": "C2/m", "property": "Bader charges", "method": {"name": "r²SCAN, with Bader's analysis of the density", "program": "our DFT code", "known_error": "In our tests on over 100 crystals, our DFT code's and VASP's mean charges of an element differed by 0.01 e in the median, and by about 0.3 e at most, in perchlorates, where our DFT code's match a calculation with all the electrons."}, "notes": ["Sites are numbered by element in the order of the structure's list, and are given only where an element's atoms differ by 0.05 e or more.", "A Bader charge is not an oxidation state: in a salt it's usually smaller, and in an alloy it also counts how the atoms share the space.", "Our own script averages the atoms' charges, and gives any maximum of the density on a bond between two like atoms of a non-metal or metalloid to those atoms.", "Electrons between the atoms, as in an electride, count as an atom's unless the density has a maximum there.", "The remaining notes are on the crystal's structure and ground state.", "r²SCAN puts the magnetic metals Cr, Fe and Co too low in energy beside many of their compounds, so one that has been made can seem unstable, most of all where that element is among its competing phases.", "r²SCAN can give a metal moments that are too large, or that the real one lacks, and can choose the wrong order."], "values": {"mean_charges_e": {"Ti": 1.42, "Co": -0.03, "Ni": -0.23}, "charges_of_unlike_sites_e": {"Ni1": -0.18, "Ni2": -0.44, "Ni3": -0.06}, "mean_basin_volumes_Å3": {"Ti": 8.8, "Co": 11.3, "Ni": 11.4}}, "structure": {"cell": {"a": 7.988, "b": 3.497, "c": 7.55, "beta": 109.14}, "sites": [["Ti", "2a", 0, 0, 0], ["Co", "4i", 0.3226, 0, 0.7654], ["Ni", "4i", 0.0018, 0, 0.3352], ["Ni", "4i", 0.3354, 0, 0.1154], ["Ni", "4i", 0.3355, 0, 0.4471]], "relaxed_in": "r²SCAN", "starting_structure": "a calculated one from the Alexandria database"}, "ground_state": {"method": "r²SCAN", "program": "our DFT code", "energy_above_hull_meV_per_atom": 110, "magnetic_order": "ferromagnetic"}, "run_times": {"this_property": ["Our DFT code, r²SCAN single point with Bader charges (9 atoms, 1,152 k-points, spin-polarised): 2.0 min on 16 vCPUs (Intel Xeon)."]}}